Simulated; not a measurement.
{"material": "amorphous Sn₆₂In₂₁Al₁₇ oxide", "family": "amorphous oxide semiconductors", "design": {"base": "Sn", "second": "In", "second_percent": 21, "third": "Al", "third_percent": 17, "fourth": null, "fourth_percent": 0}, "nominal_atomic_percent": {"Al": 6.05, "In": 7.47, "O": 64.41, "Sn": 22.06}, "method": "One cell of this glass, which learned potentials quenched from the melt and DFT then relaxed. One cell's values scatter about the glass's. Springs kept the hot anions from pairing. So fast a quench leaves more disorder than a real glass has, and the composition may really crystallise or unmix. VASP then calculated the cells in r²SCAN+rVV10 at one k-point, without spin. A cell counts as relaxed if no force is over 0.15 eV/Å. A learned potential proposes how the ions follow a strain or a field, and directions in which it slides are pinned. That can leave one cell's modulus a fifth too high. The moduli are Voigt's averages, an upper bound. Neighbours are counted within 1.32 times the cation's usual distance to its three nearest anions, and their means are over the cations. The mean bond length averages each kind of bond's median. The formation energy is from the elements' crystals and molecules, whose runs had their own cutoff and k-meshes, with no correction. The electrons' responses are plain r²SCAN's. ε∞ is from our DFT code, by perturbation theory on a 3×3×3 mesh, with the cells as VASP had relaxed them. The ions' part of κ is VASP's, with Born charges from a finite field at one k-point. The spectrum is VASP's, of independent electrons on a 3×3×3 mesh, with the empty bands raised by HSE06's shift. Tauc's line is fitted where α is 30,000 to 200,000 per cm, and no gap is given where it ends well below the cells' lowest transitions. The index is at 633 nm, from our DFT code's ε∞, with that spectrum's dispersion.", "check_against_measurements": {"summary": "Against measurements on dense films and bulk glasses of oxides and oxynitrides, this method's mean error, and its root-mean-square error in a change, were: density 1% low and 5% (45 cases); Young's modulus 18% low and 21% (29 cases); index 1% high and 3% (34 cases); dielectric constant κ 3% low and 37% (76 cases); Tauc gap 13% low and 23% (31 cases, and 1 with no value). Over amorphous materials of all sorts, they were 1% high and 2% for 50 bond lengths, and 1% high and 13% for 53 coordination numbers. No formation energy or thermal conductivity was compared. Those cases had ε∞ from VASP's finite field at one k-point, so the index and κ with our DFT code's ε∞ haven't been compared with measurements.", "properties": {"density": {"bar": "met", "least_change_taken_as_resolved": "12%"}, "Young's modulus": {"bar": "missed, with an error in a change of 21% (23% among films), against a bar of 11% and 64% for predicting no change", "least_change_taken_as_resolved": "26%"}, "refractive index": {"bar": "missed, with an error in a change of 4.1% among films, against a bar of 3.5% and 19% for predicting no change", "least_change_taken_as_resolved": "7%"}, "dielectric constant κ": {"bar": "missed, with an error in a change of 37% (45% among films), against a bar of 15% and 90% for predicting no change", "least_change_taken_as_resolved": "57%"}, "mean bond length": {"bar": "missed, with an error in a change of 2.7% among films, against a bar of 2% and 22% for predicting no change", "least_change_taken_as_resolved": "4%"}, "mean coordination number": {"bar": "missed, with an error in a change of 13% (15% among films), against a bar of 10% and 69% for predicting no change", "least_change_taken_as_resolved": "17%"}}}, "atoms_in_the_cell": {"Al": 6, "In": 8, "O": 65, "Sn": 22}, "density_g_per_cm3": 6.315, "youngs_modulus_gpa": 119.281, "mean_coordination": 5.667, "mean_bond_length_angstrom": 2.06, "formation_energy_ev_per_atom": -1.966, "static_dielectric_constant": 18.191, "refractive_index": 2.106, "bulk_modulus_gpa": 97.67, "shear_modulus_gpa": 46.003, "electronic_dielectric_constant": 4.219, "hse06_gap_between_levels_at_gamma_ev": 2.181, "failures": [], "structure_from_the_learned_potential": {"cubic_cell_side_angstrom": 10.773, "positions_angstrom": {"Al": [[4.141, 4.305, 9.821], [4.09, 8.304, 7.844], [7.799, 2.695, 2.936], [0.145, 7.899, 7.599], [1.63, 2.589, 10.099], [1.716, 1.337, 3.79]], "In": [[9.758, 2.054, 7.738], [2.32, 5.753, 2.321], [3.388, 1.593, 7.215], [9.175, 0.632, 4.409], [6.701, 10.364, 1.084], [8.376, 7.498, 1.732], [8.425, 8.531, 5.681], [3.879, 7.616, 10.688]], "O": [[0.552, 2.314, 0.743], [2.204, 6.626, 0.5], [8.012, 0.699, 7.992], [0.739, 4.305, 9.794], [10.019, 9.469, 7.049], [5.848, 3.166, 0.422], [8.341, 5.009, 5.753], [2.886, 8.621, 9.143], [5.537, 4.674, 5.303], [2.733, 1.112, 2.361], [10.422, 1.104, 6.031], [4.739, 8.649, 1.474], [3.143, 3.257, 0.013], [6.642, 5.846, 7.916], [10.035, 4.084, 4.055], [6.576, 7.577, 5.148], [9.769, 10.203, 1.493], [4.634, 9.597, 6.877], [3.478, 8.236, 3.75], [1.949, 0.021, 7.759], [10.255, 0.737, 9.464], [1.841, 9.333, 1.21], [5.359, 1.387, 6.264], [0.014, 8.842, 9.306], [7.541, 8.811, 7.81], [0.87, 7.158, 3.754], [3.28, 5.205, 8.556], [8.18, 3.291, 8.686], [9.029, 2.816, 1.702], [10.323, 7.546, 1.127], [1.276, 5.633, 5.985], [4.755, 5.675, 10.714], [7.215, 1.013, 2.644], [5.223, 3.56, 8.603], [9.739, 7.005, 6.48], [1.983, 3.192, 3.569], [3.23, 5.692, 4.117], [4.119, 4.28, 2.222], [8.731, 6.656, 3.692], [0.821, 6.549, 8.566], [5.412, 0.787, 8.88], [2.338, 0.927, 10.282], [1.817, 2.693, 8.263], [2.379, 1.096, 5.405], [4.885, 2.319, 3.523], [7.261, 6.301, 0.449], [7.194, 8.95, 2.541], [4.801, 0.441, 1.035], [0.489, 5.082, 1.633], [9.003, 6.423, 9.162], [10.772, 1.464, 3.277], [7.863, 8.972, 10.415], [9.714, 9.385, 4.184], [1.467, 10.138, 3.888], [7.813, 2.232, 4.664], [4.964, 10.263, 3.692], [3.432, 3.677, 6.334], [1.514, 8.432, 6.45], [7.075, 4.267, 2.869], [3.924, 6.924, 6.682], [7.781, 1.0, 10.663], [10.278, 4.045, 7.299], [5.859, 6.441, 2.89], [5.272, 7.905, 9.137], [7.312, 10.392, 5.441]], "Sn": [[0.366, 6.159, 10.556], [6.264, 10.587, 7.292], [7.041, 5.676, 4.414], [5.525, 8.313, 3.549], [9.676, 1.192, 0.661], [5.932, 5.054, 1.405], [4.172, 2.277, 1.485], [0.132, 3.342, 2.482], [3.432, 10.019, 2.274], [9.016, 9.898, 8.887], [6.091, 0.99, 4.432], [7.142, 7.312, 9.354], [0.289, 9.016, 2.585], [2.476, 7.183, 5.2], [1.044, 10.395, 6.028], [10.258, 5.819, 4.875], [6.636, 2.241, 9.446], [4.817, 5.063, 7.153], [8.569, 5.07, 7.721], [3.808, 3.806, 4.354], [1.403, 4.678, 7.833], [1.599, 10.076, 9.632]]}}, "structure_relaxed_by_dft": {"cubic_cell_side_angstrom": 10.756, "positions_angstrom": {"Al": [[4.133, 4.302, 9.806], [4.078, 8.293, 7.83], [7.778, 2.691, 2.926], [0.164, 7.884, 7.585], [1.626, 2.584, 10.081], [1.705, 1.348, 3.781]], "In": [[9.763, 2.048, 7.733], [2.304, 5.721, 2.296], [3.378, 1.589, 7.203], [9.155, 0.625, 4.414], [6.682, 10.348, 1.074], [8.361, 7.51, 1.731], [8.411, 8.502, 5.663], [3.86, 7.607, 10.673]], "O": [[0.55, 2.299, 0.738], [2.182, 6.601, 0.477], [8.018, 0.693, 7.964], [0.737, 4.289, 9.767], [10.015, 9.447, 7.031], [5.847, 3.165, 0.422], [8.317, 4.998, 5.754], [2.871, 8.606, 9.123], [5.522, 4.663, 5.295], [2.725, 1.121, 2.36], [10.409, 1.097, 6.026], [4.728, 8.637, 1.476], [3.135, 3.256, 0.012], [6.642, 5.824, 7.926], [10.0, 4.083, 4.038], [6.552, 7.561, 5.15], [9.752, 10.181, 1.503], [4.621, 9.595, 6.867], [3.469, 8.229, 3.75], [1.94, 0.018, 7.742], [10.257, 0.724, 9.452], [1.838, 9.321, 1.197], [5.353, 1.397, 6.275], [0.018, 8.812, 9.29], [7.539, 8.776, 7.798], [0.864, 7.149, 3.742], [3.278, 5.202, 8.543], [8.185, 3.289, 8.692], [9.004, 2.81, 1.691], [10.306, 7.541, 1.123], [1.276, 5.62, 5.956], [4.747, 5.673, 10.694], [7.178, 1.021, 2.628], [5.215, 3.547, 8.588], [9.726, 6.984, 6.485], [1.968, 3.203, 3.553], [3.236, 5.691, 4.091], [4.113, 4.277, 2.209], [8.713, 6.661, 3.698], [0.831, 6.528, 8.534], [5.434, 0.759, 8.901], [2.36, 0.931, 10.259], [1.812, 2.68, 8.245], [2.377, 1.106, 5.391], [4.872, 2.321, 3.526], [7.254, 6.29, 0.454], [7.179, 8.952, 2.552], [4.785, 0.44, 1.035], [0.455, 5.08, 1.615], [9.009, 6.395, 9.178], [10.744, 1.467, 3.279], [7.849, 8.959, 10.402], [9.712, 9.362, 4.181], [1.477, 10.123, 3.867], [7.799, 2.232, 4.654], [4.944, 10.255, 3.704], [3.415, 3.682, 6.331], [1.526, 8.417, 6.434], [7.066, 4.267, 2.864], [3.929, 6.915, 6.665], [7.777, 1.001, 10.644], [10.271, 4.034, 7.268], [5.841, 6.436, 2.885], [5.263, 7.898, 9.124], [7.293, 10.365, 5.432]], "Sn": [[0.333, 6.146, 10.514], [6.262, 10.566, 7.289], [7.025, 5.665, 4.409], [5.512, 8.305, 3.548], [9.658, 1.182, 0.662], [5.92, 5.053, 1.404], [4.163, 2.274, 1.48], [0.118, 3.339, 2.468], [3.415, 10.005, 2.287], [9.011, 9.871, 8.863], [6.075, 0.995, 4.435], [7.13, 7.295, 9.349], [0.293, 8.986, 2.577], [2.475, 7.167, 5.182], [1.046, 10.372, 6.008], [10.239, 5.81, 4.865], [6.632, 2.246, 9.439], [4.818, 5.06, 7.146], [8.573, 5.065, 7.715], [3.792, 3.803, 4.353], [1.414, 4.662, 7.801], [1.595, 10.066, 9.624]]}}, "run_times": ["r²SCAN response to a field in our DFT code, 4 runs (101 to 104 atoms): 26 to 29 s each on one H100."]}